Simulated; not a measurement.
{"formula": "Sr2MnRh3Sb4", "space_group": "P-4m2", "property": "magnetic ground state among collinear orders", "method": {"name": "r²SCAN", "program": "dft", "known_error": "On metals of V to Ni other than oxides and halides in our tests, it told rightly whether a magnet has a net moment or is an antiferromagnet in 82 of 96, made strong magnets' net moments 14% too large on average, and gave moments to 13 of 22 that have no magnetic order. Its competing phases and elements may have used any of our builds. Put on one zero, their energies agreed within 0.13 meV per atom in nine of ten, but about one magnetic run in fifty ended in another state."}, "notes": ["The moments are spins alone, and a site's is that within a sphere whose radius is about 0.4 of its atom's shortest bond.", "A label such as Rh1 counts that element's sites, in the structure's order.", "The values with spin–orbit coupling rest on a further run, with no atom moved and the spins started along c. All the others leave it out.", "Plain r²SCAN's moments in the antiferromagnetic metals that we tested were about right where the measured ones are large, but 1 to 2 μB too high where those are about 2 μB or less. Plain r²SCAN also gives moments, small or large, to many metals that have no magnetic order."], "caution": "Some of these results are doubtful; see the notes after them.", "values": {"magnetic_order": "antiferromagnetic", "kind_of_order_is_decided_in_this_method": true, "net_moment_μB_per_formula_unit": 0.0, "site_moments_μB": {"Mn": [4.02, -4.02], "Rh1": [0.04, -0.04], "Sb3": [0.06, -0.06]}, "with_spin_orbit": {"sizes_of_spin_moments_μB": {"Mn": 4.03}}, "without_it_on_the_same_k_points": {"sizes_of_spin_moments_μB": {"Mn": 4.03}}, "list_of_orders": [{"order": "the ground state's order (spins opposed in none of the Mn–Mn pairs at 4.59 Å, none at 6.49 Å and all at 10.77 Å)", "energy_meV_per_magnetic_atom": -6.5}, {"order": "parallel spins", "energy_meV_per_magnetic_atom": 0}, {"order": "spins opposed in half of the Mn–Mn pairs at 4.59 Å, all at 6.49 Å and none at 10.77 Å", "energy_meV_per_magnetic_atom": 6.0}, {"order": "spins opposed in half of the Mn–Mn pairs at 4.59 Å, all at 6.49 Å and all at 10.77 Å", "energy_meV_per_magnetic_atom": 10.7}, {"order": "spins opposed in all of the Mn–Mn pairs at 4.59 Å, none at 6.49 Å and all at 10.77 Å", "energy_meV_per_magnetic_atom": 22}]}, "structure": {"cell": {"a": 4.592, "c": 10.77}, "sites": [["Sr", "2g", 0, 0.5, 0.2518], ["Mn", "1a", 0, 0, 0], ["Rh", "1b", 0.5, 0.5, 0], ["Rh", "2g", 0, 0.5, 0.6178], ["Sb", "1c", 0.5, 0.5, 0.5], ["Sb", "1d", 0, 0, 0.5], ["Sb", "2g", 0, 0.5, 0.8651]], "relaxed_in": "r²SCAN", "starting_structure": "a calculated one from the Alexandria database"}, "ground_state": {"method": "r²SCAN", "program": "dft", "energy_above_hull_meV_per_atom": 54}, "notes_on_the_results": {"notes": ["By their coarse meshes of k-points, the list's energies can be several meV off.", "Spins are parallel out to 10.27 Å, and opposed in all of the Mn–Mn pairs at 10.77 Å and in all at 11.71 Å. The spins form alternating (001) layers, 10.8 Å apart.", "This is the lowest state found from seven collinear starts. The list's distances and energies, per Mn, are from rougher runs with fewer k-points, on the structure relaxed from parallel spins. With the full k-points, and relaxed only where that promised a gain, this state lies 7.0 meV per Mn below parallel spins. Relaxing this order promised next to no gain, so its structure is the one to which the parallel start relaxed. The list leaves out further states, from +11.6 up."]}}